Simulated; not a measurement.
{"formula": "Ca2Mn2C3", "space_group": "C2/m", "property": "orbital make-up of the electronic states", "method": {"name": "r²SCAN, with Löwdin's projections of the states", "program": "our DFT code", "known_error": "In our tests on 61 crystals, our DFT code and VASP agreed within 0.05 eV on a centre and 1 point on a share nine times in ten, but another choice of orbitals often changes a share by 10 to 60% of itself, and typically moves a centre by 0.1 eV, or by 0.3 for an early metal's d and 0.7 for a metal's p."}, "notes": ["Our DFT code projects the states on free atoms' orbitals, made orthogonal by Löwdin's method, and our own script averages over energy, so counts and shares are approximate.", "A shell's centre is the mean energy of the middle 80% of its filled states, over all its element's atoms, and its marks are the means around their 10% and 90% points. Its count includes its share of the bonds, so a formally empty shell has one too.", "Energies are from the Fermi level, and states are counted down to −12 eV, or −17 for C 2p. A shell may have gaps between its marks, so its centre is a mean and needn't be a level. Weight in a distant band can pull a mark far out, and the centre too.", "Densities of states are of both spins, and are converged to about 5%, except beside narrow peaks and in dips. Those at the Fermi level are averaged over about 0.1 eV, so beside a steep edge they take in its tail.", "The rest of the states lies in shells that aren't named, such as most elements' outer s, or in no orbital, as between the atoms. Most metals' empty p shells aren't projected on, so their neighbours' counts and shares take in part of that weight.", "The empty d shell of Ca is projected on for the shares, and not for the counts.", "The d shell of Ca is wide enough to take in part of the neighbours' states, so its weight at the Fermi level can be too high.", "The remaining notes are on the crystal's structure and ground state.", "r²SCAN can give a metal moments that are too large, or that the real one lacks, and can choose the wrong order."], "values": {"filled_shells": {"Mn 3d": {"electrons_per_atom": 5.8, "centre_eV": -2.94, "lower_mark_eV": -5.9, "upper_mark_eV": -0.6}, "C 2p": {"electrons_per_atom": 3.6, "centre_eV": -3.56, "lower_mark_eV": -5.0, "upper_mark_eV": -1.7}}, "states_at_the_fermi_level_per_eV_per_atom": 0.34, "mean_states_per_eV_per_atom_in_ranges_from_the_fermi_level": {"−1.5 to 0 eV": 0.47, "−0.3 to 0 eV": 0.41, "0 to 0.3 eV": 0.34, "0 to 1.5 eV": 0.45}, "shares_at_the_fermi_level_percent": {"Mn 3d": 64, "C 2p": 16, "Ca 3d": 14, "the rest": 7}, "states_at_the_fermi_level_per_eV_per_atom_of_its_element": {"Ca 3d": 0.17, "Mn 3d": 0.75, "C 2p": 0.13}}, "structure": {"cell": {"a": 10.203, "b": 3.454, "c": 6.326, "beta": 124.11}, "sites": [["Ca", "4i", 0.4287, 0, 0.6643], ["Mn", "4i", 0.1991, 0, 0.0815], ["C", "2a", 0, 0, 0], ["C", "4i", 0.2057, 0, 0.7774]], "relaxed_in": "r²SCAN", "starting_structure": "a calculated one from the Alexandria database"}, "ground_state": {"method": "r²SCAN", "program": "our DFT code", "energy_above_hull_meV_per_atom": 109, "magnetic_order": "antiferromagnetic"}, "notes_on_the_results": {"notes": ["Within 1.5 eV of the Fermi level the density of states, per eV and atom and averaged over about 0.1 eV, is highest (0.79) at −1.35 eV. It stays above half of that from −1.63 to −1.07 eV, which reaches beyond those 1.5 eV. Within 1.5 eV of the Fermi level it is lowest (0.23) at −0.35 eV."]}, "run_times": {"this_property": ["Our DFT code, r²SCAN single point with density of states, 2 runs (14 atoms, 484 k-points, 2,800-point k-mesh for the density of states, spin-polarised): 2.5 min each on 16 vCPUs (AMD EPYC).", "Of these, the runs added for the analysis of the shells (methods run: r²SCAN) used 41 vCPU-minutes.", "Of these, the runs added for the analysis of the Fermi level (methods run: r²SCAN) used 40 vCPU-minutes.", "A calculation may also rest on runs that weren't added for it."]}}